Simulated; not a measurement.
{"formula": "Sc2TiSnC", "space_group": "P4/mmm", "property": "magnetic moments under pressure", "method": {"name": "r²SCAN, from cells of slightly less and more volume with the shape and atoms relaxed, at 0 K", "program": "dft", "known_error": "In our tests of r²SCAN on three strongly magnetic metals, the net moment's fall with pressure was within 12% of the measured one in two of them, but three times too small in YFe₂, and in 29 crystals whose d ln m/d ln V was 1 or more, another meta-GGA found no magnetic order in half, and typically differed by a factor of two in the rest."}, "notes": ["The values leave out spin–orbit coupling.", "The remaining notes are on the crystal's structure and ground state.", "r²SCAN can give a metal moments that are too large, or that the real one lacks, and can choose the wrong order."], "values": {"log_moment_slope_with_log_volume": 2.34, "hydrostatic_bulk_modulus_GPa": 115}, "structure": {"cell": {"a": 4.525, "c": 4.257}, "sites": [["Sc", "2e", 0, 0.5, 0.5], ["Ti", "1a", 0, 0, 0], ["Sn", "1c", 0.5, 0.5, 0], ["C", "1b", 0, 0, 0.5]], "relaxed_in": "r²SCAN", "starting_structure": "a calculated one from the Alexandria database"}, "ground_state": {"method": "r²SCAN", "program": "dft", "energy_above_hull_meV_per_atom": 58, "magnetic_order": "antiferromagnetic"}, "notes_on_the_results": {"notes": ["With 2% less and more volume (steps of 0.02 in ln V), and the shape and atoms relaxed, in the same magnetic order, the pressure changes by +2.39 and −2.20 GPa, which is a bulk modulus of 115 GPa. Each 1% of volume changes a by 0.36% and c by 0.28%.", "The integral of the spin density's size, which is 0.21 μB per atom, changes by −4.63% when squeezed and by +4.73% when stretched, so d ln m/d ln V is 2.34."]}, "run_times": {"this_property": ["r²SCAN relaxation in a fixed cell, 5 runs (10 atoms, 504 k-points, spin-polarised, 1 step): 10 to 26 s each on 16 vCPUs, summing to 85 s."]}}